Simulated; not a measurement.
{"formula": "Ba3Ga2SnO8", "space_group": "P-3m1", "property": "electric field gradients and quadrupole couplings", "method": {"name": "r²SCAN", "program": "dft", "known_error": "In our tests on 74 crystals, 83 quadrupole couplings of various elements lay typically 10% from the measured ones, and within 25% four times in five, though small ones can be far off."}, "notes": ["The gradients are for atoms at rest. Vzz is the tensor's principal value of largest size. A coupling is the size of eQVzz/h, for the isotope's tabulated quadrupole moment Q (Stone, IAEA, INDC(NDS)-0833, 2021). A site's number counts its element's sites in the structure's order.", "Spin–orbit coupling is left out, which can move the gradients at and beside Sn. In our tests it moved some heavy elements' by next to nothing, and Bi's in Bi₂Se₃ by over half.", "The remaining notes are on the crystal's structure and ground state.", "The gap in r²SCAN is typically 20 to 30% too narrow, by our tests."], "values": {"sites": {"Ba1": {"Vzz_1e21_V_per_m2": -9.8, "asymmetry": 0.0, "isotope": "137Ba", "quadrupole_coupling_size_MHz": 55.9, "highest_NQR_line_MHz": 28.0}, "Ba2": {"Vzz_1e21_V_per_m2": -5.46, "asymmetry": 0.0, "isotope": "137Ba", "quadrupole_coupling_size_MHz": 31.2, "highest_NQR_line_MHz": 15.6}, "Ga": {"Vzz_1e21_V_per_m2": -10.1, "asymmetry": 0.0, "Vzz_axis": "along c (towards a neighbouring O)", "isotope": "69Ga", "quadrupole_coupling_size_MHz": 41.7, "highest_NQR_line_MHz": 20.8}, "Sn": {"Vzz_1e21_V_per_m2": -1.15, "asymmetry": 0.0}, "O1": {"Vzz_1e21_V_per_m2": 6.05, "asymmetry": 0.0, "isotope": "17O", "quadrupole_coupling_size_MHz": 3.74, "highest_NQR_line_MHz": 1.12}, "O2": {"Vzz_1e21_V_per_m2": 9.69, "asymmetry": 0.04, "isotope": "17O", "quadrupole_coupling_size_MHz": 6.0, "highest_NQR_line_MHz": 1.8}}}, "structure": {"cell": {"a": 5.79, "c": 7.445}, "sites": [["Ba", "1a", 0, 0, 0], ["Ba", "2d", "1/3", "2/3", 0.3334], ["Ga", "2d", "1/3", "2/3", 0.7732], ["Sn", "1b", 0, 0, 0.5], ["O", "2d", "1/3", "2/3", 0.0101], ["O", "6i", 0.1638, 0.8362, 0.6682]], "relaxed_in": "r²SCAN", "starting_structure": "a calculated one from the Alexandria database"}, "ground_state": {"method": "r²SCAN", "program": "dft", "energy_above_hull_meV_per_atom": 66, "magnetic_order": "none"}, "notes_on_the_results": {"notes": ["By Löwdin's projections, Ga's p orbital along the axis of Vzz holds 0.48 electrons, and the two across it 0.45 each on average. These counts move charge from anions to cations, so they compare only between sites with like neighbours, and to about 0.03 electron. In our tests an imbalance of under 0.2 electron followed the gradient poorly."]}, "run_times": {"this_property": ["r²SCAN single point with electric field gradients (14 atoms, 240 k-points): 9 s on 4 vCPUs (AMD EPYC).", "r²SCAN single point (14 atoms, 240 k-points): 16 s on 4 vCPUs (AMD EPYC).", "Together these used 1.7 vCPU-minutes."]}}